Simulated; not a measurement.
{"formula": "SrPtCuGe2", "space_group": "I-4m2", "property": "plasma frequency and Fermi velocity", "method": {"name": "r²SCAN", "program": "The DFT code and BoltzTraP2 26.3.1", "known_error": "In our tests on 28 metals, its plasma frequencies missed the measured ones by 13% in the median and were mostly too high, most of all in the magnets Fe and FeSn, at 1.7 and 2.6 times the measured."}, "notes": ["BoltzTraP2 interpolated the bands from 180 irreducible k-points. The sums over the Fermi surface are at 300 K, without spin–orbit coupling. The plasma frequency is Drude's, unscreened. All electrons are taken to have one mean free path λ, which isn't calculated. Correlations that make electrons heavier are left out."], "structure": {"cell": {"a": 4.322, "c": 10.316}, "sites": [["Sr", "2a", 0, 0, 0], ["Pt", "2c", 0, 0.5, 0.25], ["Cu", "2d", 0, 0.5, 0.75], ["Ge", "4e", 0, 0, 0.3714]], "relaxed_in": "r²SCAN", "starting_structure": "a calculated one from the Alexandria database"}, "values": {"plasma_frequency_eV": 5.36, "rms_fermi_velocity_1e5_m_per_s": 6.79, "resistivity_times_mean_free_path_1e-16_ohm_m2": 12.4, "lowest_plasma_frequency_eV": 5.25, "highest_plasma_frequency_eV": 5.58, "resistivity_times_mean_free_path_along_best_axis_1e-16_ohm_m2": 12.0, "resistivity_times_mean_free_path_along_worst_axis_1e-16_ohm_m2": 13.2}, "ground_state": {"method": "r²SCAN", "program": "dft", "energy_above_hull_meV_per_atom": 33, "magnetic_order": "none"}, "notes_on_the_results": {"notes": ["The plasma frequency is 5.25 eV in the ab plane and 5.58 along c, with a root mean square of 5.36. On their own k-mesh, these sums have 0.46 states per eV and atom at the Fermi level.", "The resistivity times λ is 12.0 × 10⁻¹⁶ Ω m² in the ab plane and 13.2 along c, with a harmonic mean of 12.4."]}, "run_times": {"this_property": ["r²SCAN single point with band energies, 3 runs (5 atoms, 512 k-points): from 15 s (bands at 89 k-points) to 27 s (bands at 320 k-points) on 4 vCPUs (AMD EPYC), summing to 60 s.", "BoltzTraP2, band interpolation and Boltzmann transport, 2 runs (5 atoms, 4 bands): 8 s (89 irreducible k-points) and 10 s (180 irreducible k-points) on 4 vCPUs (AMD EPYC).", "Together these used 5.2 vCPU-minutes."]}}